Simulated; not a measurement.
{"formula": "WPt3", "space_group": "I4/mmm", "property": "relaxed structure and formation energy", "method": {"name": "r²SCAN", "program": "our DFT code", "known_error": "On alloys and other crystals with few anions or none in our tests, it missed measured formation enthalpies by 0.05 eV per atom and volumes by 1.5% on average. Its competing phases and elements may have used any of our builds. Put on one zero, their energies agreed within 0.13 meV per atom in nine of ten, but about one magnetic run in fifty ended in another state."}, "notes": ["A learned potential took the relaxation's first steps, and DFT finished it. No distortion of lower symmetry was looked for, except any that an order of spins or orbitals brings, so the crystal may be unstable against one.", "The values with spin–orbit coupling rest on a further run, with no atom moved. All the others leave it out. In our tests on six compounds, our DFT code and VASP differed by 0.01 eV per atom on average in the coupling's effect on the formation energy.", "The hull is built from a list of measured and predicted phases of these elements, in the same method. Most of those were relaxed by a learned potential and then loosely by DFT, which in a few left the potential's cell as it was.", "In our tests the cohesive energies of 22 transition metals missed by 0.4 eV per atom on average, and a compound carries its elements' errors in proportion.", "The states at the Fermi level are averaged over about 0.1 eV.", "A label such as Pt1 counts that element's sites, in the structure's order.", "The formation energy is relative to bcc W and fcc Pt.", "The relaxed crystal is itself among the listed phases, one from the Materials Project."], "values": {"formation_energy_eV_per_atom": -0.249, "energy_above_hull_meV_per_atom": 54, "cohesive_energy_eV_per_atom": 6.5, "band_gap_eV": 0.0, "states_at_fermi_level_per_eV_per_atom": 0.67, "unenhanced_sommerfeld_coefficient_mJ_per_K2_per_mol_of_atoms": 1.58, "density_g_per_cm3": 21.02, "volume_Å3_per_atom": 15.19, "magnetic_order": "none", "formation_energy_with_spin_orbit_eV_per_atom": -0.224, "band_gap_with_spin_orbit_eV": 0.0, "states_at_fermi_level_with_spin_orbit_per_eV_per_atom": 0.68, "dimensions_of_bonding": 3, "is_polar": false, "nearest_neighbours_Å": {"Pt–Pt": 2.75, "W–Pt": 2.75}, "neighbours": {"W": "12 Pt (4 at 2.75 and 8 at 2.80 Å) [cuboctahedron]", "Pt1": "4 W at 2.75 Å and 8 Pt at 2.80 Å [cuboctahedron]", "Pt2": "8 Pt (4 at 2.75 and 4 at 2.80 Å) and 4 W at 2.80 Å [cuboctahedron]"}, "shortest_distances_of_other_pairs_Å": {"W–W": 3.89}, "lowest_mixture_of_other_formulas": [{"formula": "WPt4", "space_group": "I4/m", "share_of_atoms": 0.625, "formation_energy_eV_per_atom": -0.276, "structure_is_by_analogy": true}, {"formula": "WPt2", "space_group": "Immm", "share_of_atoms": 0.375, "formation_energy_eV_per_atom": -0.348, "structure_is_from": "the Materials Project"}], "energy_above_that_mixture_meV_per_atom": 54}, "structure": {"cell": {"a": 3.89, "c": 8.031}, "sites": [["W", "2a", 0, 0, 0], ["Pt", "2b", 0, 0, 0.5], ["Pt", "4d", 0, 0.5, 0.25]], "relaxed_in": "r²SCAN", "before_relaxation": {"source": "a calculated one from the Materials Project", "space_group": "I4/mmm", "cell": {"a": 3.896, "c": 8.037}, "sites": [["W", "2a", 0, 0, 0], ["Pt", "2b", 0, 0, 0.5], ["Pt", "4d", 0, 0.5, 0.25]]}}, "notes_on_the_results": {"notes": ["Another structure of this formula, one from Alexandria in space group Pmmn, lies 39 meV per atom below the crystal. That structure has a formation energy of −0.288 eV per atom and 15.2 Å³ per atom, and is listed with 8 atoms in its primitive cell. On its own mesh of k-points, that structure's gap is zero in r²SCAN.", "No lower state came from starting with parallel or opposed spins."]}, "run_times": {"relaxation_and_ground_state": ["Our DFT code, r²SCAN single point, 8 runs: from 4 s (4 atoms, 600 k-points, spin-polarised, light settings) to 23 s (8 atoms, 300 k-points, spin-polarised, light settings) on 4 vCPUs, summing to 80 s.", "Our DFT code, r²SCAN relaxation, 2 runs (4 atoms): 7 s (600 k-points, 6 steps) and 24 s (3,456 k-points, 5 steps) on 4 vCPUs (Intel Xeon).", "Our DFT code, r²SCAN single point with band energies (4 atoms, 800 k-points, bands at 301 k-points): 11 s on 4 vCPUs (Intel Xeon 6975P-C).", "Our DFT code, r²SCAN single point with density of states (4 atoms, 3,087 k-points): 10 s on 4 vCPUs (Intel Xeon 6975P-C).", "Our DFT code, r²SCAN+SOC single point with density of states (4 atoms, 3,087 k-points): 46 s on 4 vCPUs (Intel Xeon Platinum 8488C).", "Together these used 12 vCPU-minutes."]}}